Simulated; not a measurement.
{"series": "abstraction by a radical, as the crystal changes (reaction: H(g) + F* → HF(g); face: (001)-2×1; cover of the other sites: H; other atom's group: H)", "what_changes": "the crystal", "about": "These values are gathered from the members' own records, and the series may have further members that aren't given here. A pair of members is compared in the methods that have both. The methods disagree on it if two put it in opposite orders, each by more than any stated margin, and it's otherwise too close to tell if one is within that margin. Signs are counted likewise. A percentage is null where the mean size is within the margin. Agreement between methods doesn't show that they're right.", "quantities": [{"quantity": "the reaction energy, in eV", "methods_and_checks": [{"for": ["3C-SiC, at a surface Si atom"], "about": "Plane-wave PAW DFT on slabs in the DFT code, with no zero-point terms. A learned potential proposed the structures, r²SCAN+rVV10 converged them, and any other method is a single point on those. This sort of step missed our check against measurements. Against 3 measured activation energies for an H atom to take hydrogen from silicon or diamond, with zero-point terms added and the lowest of our mechanisms for each, r²SCAN+rVV10 was off by 0.15 eV on average (131% of their mean size), and too low in each. Most of that error is diamond's, as silicon has almost no barrier. RPBE has no dispersion term, so can put a state that dispersion binds, as it does a large adsorbed molecule, far too high. The methods' agreement is therefore also counted without it."}, {"for": ["diamond, at a surface C atom"], "about": "Plane-wave PAW DFT on slabs in the DFT code, with no zero-point terms. A learned potential proposed the structures, r²SCAN+rVV10 converged them, and any other method is a single point on those. This sort of step missed our check against measurements. Against 3 measured activation energies for an H atom to take hydrogen from silicon or diamond, with zero-point terms added and the lowest of our mechanisms for each, r²SCAN+rVV10 was off by 0.15 eV on average (131% of their mean size), and too low in each. Most of that error is diamond's, as silicon has almost no barrier. RPBE has no dispersion term, so can put a state that dispersion binds, as it does a large adsorbed molecule, far too high. The methods' agreement is therefore also counted without it. A value “on a cluster” is a hybrid's on the slab, corrected to the named method on a cluster that is cut from it, and so isn't independent of that hybrid's."}], "members": [{"member": "3C-SiC, at a surface Si atom", "r²SCAN+rVV10": 0.31, "HSE06-D3(BJ)": 0.3, "rev-vdW-DF2": 0.1, "RPBE": -0.04, "ωB97M-V": 0.43}, {"member": "diamond, at a surface C atom", "note": "Its radical was aimed by rule.", "r²SCAN+rVV10": -0.73, "CCSD(T) on a cluster": -0.69, "HSE06-D3(BJ)": -0.71, "rev-vdW-DF2": -0.75, "RPBE": -0.97, "ωB97M-V": -0.58}], "agreement": {"margin": 0.03, "all methods but RPBE and CCSD(T) on a cluster": {"on_each_member's_sign": {"agree": 2, "disagree": 0}, "on_each_pair's_order": {"agree": 1, "disagree": 0}}, "all methods": {"on_each_member's_sign": {"agree": 1, "disagree": 1}, "on_each_pair's_order": {"agree": 1, "disagree": 0}}, "HSE06-D3(BJ) against r²SCAN+rVV10": {"on_each_member's_sign": {"agree": 2, "disagree": 0}, "on_each_pair's_order": {"agree": 1, "disagree": 0}, "mean_difference": 0.005, "mean_absolute_difference_as_percent_of_the_mean_size": 2.9, "mean_absolute_difference_in_changes_between_members_as_percent_of_their_mean_size": 2.9}, "rev-vdW-DF2 against r²SCAN+rVV10": {"on_each_member's_sign": {"agree": 2, "disagree": 0}, "on_each_pair's_order": {"agree": 1, "disagree": 0}, "mean_difference": -0.115, "mean_absolute_difference_as_percent_of_the_mean_size": 22.1, "mean_absolute_difference_in_changes_between_members_as_percent_of_their_mean_size": 18.3}, "ωB97M-V against r²SCAN+rVV10": {"on_each_member's_sign": {"agree": 2, "disagree": 0}, "on_each_pair's_order": {"agree": 1, "disagree": 0}, "mean_difference": 0.135, "mean_absolute_difference_as_percent_of_the_mean_size": 26.0, "mean_absolute_difference_in_changes_between_members_as_percent_of_their_mean_size": 2.9}, "RPBE against r²SCAN+rVV10": {"on_each_member's_sign": {"agree": 1, "disagree": 1}, "on_each_pair's_order": {"agree": 1, "disagree": 0}, "mean_difference": -0.295, "mean_absolute_difference_as_percent_of_the_mean_size": 56.7, "mean_absolute_difference_in_changes_between_members_as_percent_of_their_mean_size": 10.6}}}]}